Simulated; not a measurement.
{"series": "Capture at the (+1/0) level of N_O in α-Al₂O₃, alone and with a neighbouring defect", "what_changes": "the neighbour", "about": "These values are gathered from the members' own records, and the series may have further members that aren't given here. A pair of members is compared in the methods that have both. The methods disagree on it if two put it in opposite orders, each by more than any stated margin, and it's otherwise too close to tell if one is within that margin. Signs are counted likewise. A percentage is null where the mean size is within the margin. Agreement between methods doesn't show that they're right.", "quantities": [{"quantity": "the level above the valence band, in eV", "methods_and_checks": ["DFT, in supercells of 120 to 224 sites, with the screened hybrid HSE06, r²SCAN with 1/ε∞ of exact exchange (DD-r²SCAN), the middle-range hybrid HISS and plain r²SCAN. Each has its own band edges and its own curves, along the line between the two charges' minima. A small v is a vacancy. HSE06's levels passed their lab check, missing 55 measured ones, mostly in Si, Ge and GaN, by 0.13 eV on average (10% of the gap), while HISS's and r²SCAN's failed it. HSE06's differences within a host missed by 0.14 eV, nearly their own mean size, its only three in oxides were about 0.4 eV too shallow, and no gate oxide or silicon nitride was checked."], "members": [{"member": "N_O", "note": "Its own record has further notes.", "HSE06": 1.27, "HISS": 1.73}, {"member": "N_O–v_O", "HSE06": 4.1, "DD-r²SCAN": 5.17, "HISS": 4.81, "r²SCAN": 3.24}, {"member": "N_O–H_i", "HSE06": 0.99, "r²SCAN": 0.37}, {"member": "C_Al–N_O", "note": "+1 is never the stable charge. Its own record has further notes.", "HSE06": 1.19, "DD-r²SCAN": 2.28, "HISS": 1.77, "r²SCAN": 0.57}, {"member": "C_O–N_O", "note": "Its own record has further notes.", "HSE06": 3.51, "DD-r²SCAN": 4.61, "HISS": 4.14, "r²SCAN": 2.74}, {"member": "N_O–N_O", "note": "Its own record has further notes.", "HSE06": 2.34, "DD-r²SCAN": 3.42, "HISS": 2.98}, {"member": "Mg_Al–N_O", "note": "Its own record has further notes.", "DD-r²SCAN": 2.4, "HISS": 2.13, "r²SCAN": 0.57}, {"member": "N_O–Si_Al", "HSE06": 2.25, "DD-r²SCAN": 3.44, "HISS": 2.93, "r²SCAN": 1.52}, {"member": "Cl_O–N_O", "note": "Its own record has further notes.", "HSE06": 2.66, "DD-r²SCAN": 3.86, "HISS": 3.36, "r²SCAN": 1.94}, {"member": "Ca_Al–N_O", "note": "+1 is never the stable charge. Its own record has further notes. In Ca_Al–N_O(+1), N has left its site.", "HSE06": 1.5, "DD-r²SCAN": 2.54, "HISS": 2.05, "r²SCAN": 0.75}, {"member": "N_O–Cu_i", "HSE06": 3.84, "DD-r²SCAN": 5.13, "HISS": 4.43, "r²SCAN": 3.17}, {"member": "N_O–Zn_Al", "note": "+1 is never the stable charge. Its own record has further notes.", "HSE06": 1.55, "DD-r²SCAN": 2.34, "HISS": 2.07, "r²SCAN": 0.46}, {"member": "Ga_Al–N_O", "note": "Its own record has further notes.", "DD-r²SCAN": 2.05, "HISS": 1.76, "r²SCAN": 0.33}, {"member": "Ge_Al–N_O", "HSE06": 1.97, "DD-r²SCAN": 3.15, "HISS": 2.64, "r²SCAN": 1.26}, {"member": "N_O–Zr_Al", "note": "Its own record has further notes.", "HSE06": 2.15, "DD-r²SCAN": 3.31, "HISS": 2.82, "r²SCAN": 1.45}, {"member": "Hf_Al–N_O", "HSE06": 2.15, "DD-r²SCAN": 3.3, "HISS": 2.81, "r²SCAN": 1.44}]}, {"quantity": "the mean of the two charges' relaxation energies, in eV", "methods_and_checks": ["DFT, in supercells of 120 to 224 sites, with the screened hybrid HSE06, r²SCAN with 1/ε∞ of exact exchange (DD-r²SCAN), the middle-range hybrid HISS and plain r²SCAN. Each has its own band edges and its own curves, along the line between the two charges' minima. A small v is a vacancy. These missed their lab check: 20 in HSE06, mostly in GaN, were too large by 0.17 eV on average (53% of their mean), as an offset and not a factor, though changes within a host were good to 28%."], "members": [{"member": "N_O", "note": "Its own record has further notes.", "HSE06": 3.47, "DD-r²SCAN": 3.82, "HISS": 3.99, "r²SCAN": 2.84}, {"member": "N_O–v_O", "HSE06": 1.51, "DD-r²SCAN": 1.59, "HISS": 1.61, "r²SCAN": 1.48}, {"member": "N_O–H_i", "note": "r²SCAN's rests on an extended curve.", "HSE06": 1.38, "r²SCAN": 1.17}, {"member": "C_Al–N_O", "note": "+1 is never the stable charge. Its own record has further notes. r²SCAN's rests on an extended curve.", "HSE06": 1.36, "DD-r²SCAN": 1.64, "HISS": 1.64, "r²SCAN": 1.1}, {"member": "C_O–N_O", "note": "Its own record has further notes.", "HSE06": 1.5, "DD-r²SCAN": 1.6, "HISS": 1.6, "r²SCAN": 1.47}, {"member": "N_O–N_O", "note": "Its own record has further notes.", "HSE06": 1.73, "DD-r²SCAN": 1.88, "r²SCAN": 1.63}, {"member": "Mg_Al–N_O", "note": "Its own record has further notes. HSE06's, DD-r²SCAN's, HISS's and r²SCAN's rest on an extended curve.", "HSE06": 4.33, "DD-r²SCAN": 4.77, "HISS": 4.94}, {"member": "N_O–Si_Al", "HSE06": 1.56, "HISS": 1.69, "r²SCAN": 1.47}, {"member": "Cl_O–N_O", "note": "Its own record has further notes.", "HSE06": 1.42, "DD-r²SCAN": 1.52, "HISS": 1.52, "r²SCAN": 1.36}, {"member": "Ca_Al–N_O", "note": "+1 is never the stable charge. Its own record has further notes. In Ca_Al–N_O(+1), N has left its site. r²SCAN's rests on an extended curve.", "HSE06": 2.01, "DD-r²SCAN": 2.22, "HISS": 2.21, "r²SCAN": 1.91}, {"member": "N_O–Cu_i", "HSE06": 1.32, "DD-r²SCAN": 1.42, "HISS": 1.41, "r²SCAN": 1.27}, {"member": "N_O–Zn_Al", "note": "+1 is never the stable charge. Its own record has further notes. HSE06's and r²SCAN's rest on an extended curve.", "HISS": 4.39}, {"member": "Ga_Al–N_O", "note": "Its own record has further notes.", "HSE06": 3.52, "DD-r²SCAN": 3.88, "HISS": 4.04, "r²SCAN": 2.89}, {"member": "Ge_Al–N_O", "HSE06": 1.47, "DD-r²SCAN": 1.59, "HISS": 1.6, "r²SCAN": 1.36}, {"member": "N_O–Zr_Al", "note": "Its own record has further notes.", "HSE06": 1.38, "DD-r²SCAN": 1.5, "HISS": 1.5, "r²SCAN": 1.27}, {"member": "Hf_Al–N_O", "HSE06": 1.38, "DD-r²SCAN": 1.5, "HISS": 1.51}]}, {"quantity": "the classical barrier to capturing an electron, in eV, where the level is in the gap and the curves give one under 2.5", "methods_and_checks": ["DFT, in supercells of 120 to 224 sites, with the screened hybrid HSE06, r²SCAN with 1/ε∞ of exact exchange (DD-r²SCAN), the middle-range hybrid HISS and plain r²SCAN. Each has its own band edges and its own curves, along the line between the two charges' minima. A small v is a vacancy. These missed their lab check: half of 16 in HSE06 were 0.12 to 2.3 eV where the measured activation energy is under 0.09, so a high one doesn't show that the real capture is slow."], "members": [{"member": "N_O", "note": "Its own record has further notes. HSE06's, DD-r²SCAN's and HISS's rest on an extended curve."}, {"member": "N_O–v_O", "note": "HSE06's and r²SCAN's rest on an extended curve."}, {"member": "N_O–H_i", "note": "HSE06's is over 2.5."}, {"member": "C_Al–N_O", "note": "+1 is never the stable charge. Its own record has further notes. HSE06's is over 2.5."}, {"member": "C_O–N_O", "note": "Its own record has further notes."}, {"member": "N_O–N_O", "note": "Its own record has further notes. HSE06's is over 2.5."}, {"member": "Mg_Al–N_O", "note": "Its own record has further notes. HSE06's is 0.0 to 0.2, by where the extension begins. r²SCAN's rests on an extended curve.", "r²SCAN": 0.08}, {"member": "N_O–Si_Al", "note": "HSE06's is over 2.5."}, {"member": "Cl_O–N_O", "note": "Its own record has further notes. HSE06's is over 2.5."}, {"member": "Ca_Al–N_O", "note": "+1 is never the stable charge. Its own record has further notes. In Ca_Al–N_O(+1), N has left its site. HSE06's is over 2.5."}, {"member": "N_O–Cu_i"}, {"member": "N_O–Zn_Al", "note": "+1 is never the stable charge. Its own record has further notes. HSE06's rests on an extended curve.", "HSE06": 0.01}, {"member": "Ga_Al–N_O", "note": "Its own record has further notes. HSE06's rests on an extended curve."}, {"member": "Ge_Al–N_O", "note": "HSE06's is over 2.5."}, {"member": "N_O–Zr_Al", "note": "Its own record has further notes. HSE06's is over 2.5."}, {"member": "Hf_Al–N_O", "note": "HSE06's is over 2.5."}]}, {"quantity": "the classical barrier to capturing a hole, in eV, where the level is in the gap and the curves give one under 2.5", "methods_and_checks": ["DFT, in supercells of 120 to 224 sites, with the screened hybrid HSE06, r²SCAN with 1/ε∞ of exact exchange (DD-r²SCAN), the middle-range hybrid HISS and plain r²SCAN. Each has its own band edges and its own curves, along the line between the two charges' minima. A small v is a vacancy. These missed their lab check: half of 16 in HSE06 were 0.12 to 2.3 eV where the measured activation energy is under 0.09, so a high one doesn't show that the real capture is slow."], "members": [{"member": "N_O", "note": "Its own record has further notes.", "DD-r²SCAN": 0.01}, {"member": "N_O–v_O"}, {"member": "N_O–H_i", "note": "r²SCAN's rests on an extended curve.", "HSE06": 0.02}, {"member": "C_Al–N_O", "note": "+1 is never the stable charge. Its own record has further notes. HSE06's, DD-r²SCAN's, HISS's and r²SCAN's rest on an extended curve.", "HSE06": 0.0, "HISS": 0.01, "r²SCAN": 0.03}, {"member": "C_O–N_O", "note": "Its own record has further notes."}, {"member": "N_O–N_O", "note": "Its own record has further notes. HSE06's, DD-r²SCAN's and HISS's rest on an extended curve.", "HSE06": 0.06, "r²SCAN": 0.0}, {"member": "Mg_Al–N_O", "note": "Its own record has further notes. HSE06's, DD-r²SCAN's and r²SCAN's rest on an extended curve."}, {"member": "N_O–Si_Al", "note": "r²SCAN's rests on an extended curve.", "r²SCAN": 0.0}, {"member": "Cl_O–N_O", "note": "Its own record has further notes. r²SCAN's rests on an extended curve.", "r²SCAN": 0.08}, {"member": "Ca_Al–N_O", "note": "+1 is never the stable charge. Its own record has further notes. In Ca_Al–N_O(+1), N has left its site. DD-r²SCAN's, HISS's and r²SCAN's rest on an extended curve.", "HSE06": 0.01, "HISS": 0.01}, {"member": "N_O–Cu_i"}, {"member": "N_O–Zn_Al", "note": "+1 is never the stable charge. Its own record has further notes. HSE06's is not found, as the level stops moving. HISS's and r²SCAN's rest on an extended curve."}, {"member": "Ga_Al–N_O", "note": "Its own record has further notes.", "HSE06": 0.18, "DD-r²SCAN": 0.02, "r²SCAN": 0.38}, {"member": "Ge_Al–N_O", "HSE06": 0.06, "r²SCAN": 0.0}, {"member": "N_O–Zr_Al", "note": "Its own record has further notes. r²SCAN's rests on an extended curve.", "r²SCAN": 0.02}, {"member": "Hf_Al–N_O", "note": "r²SCAN's rests on an extended curve.", "r²SCAN": 0.01}]}]}